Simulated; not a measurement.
{"formula": "Ti2Pd2Au3", "space_group": "C2/m", "property": "Bader charges", "method": {"name": "r²SCAN, with Bader's analysis of the density", "program": "our DFT code", "known_error": "In our tests on over 100 crystals, our DFT code's and VASP's mean charges of an element differed by 0.01 e in the median, and by about 0.3 e at most, in perchlorates, where our DFT code's match a calculation with all the electrons."}, "notes": ["Sites are numbered by element in the order of the structure's list, and are given only where an element's atoms differ by 0.05 e or more.", "A Bader charge is not an oxidation state: in a salt it's usually smaller, and in an alloy it also counts how the atoms share the space.", "Our own script averages the atoms' charges, and gives any maximum of the density on a bond between two like atoms of a non-metal or metalloid to those atoms.", "Electrons between the atoms, as in an electride, count as an atom's unless the density has a maximum there.", "The values leave out spin–orbit coupling."], "structure": {"cell": {"a": 9.007, "b": 3.806, "c": 6.576, "beta": 96.77}, "sites": [["Ti", "4i", 0.4168, 0, 0.2686], ["Pd", "4i", 0.2847, 0, 0.8573], ["Au", "2a", 0, 0, 0], ["Au", "4i", 0.1381, 0, 0.431]], "relaxed_in": "r²SCAN", "starting_structure": "a calculated one from the Alexandria database"}, "values": {"mean_charges_e": {"Ti": 1.58, "Pd": -0.44, "Au": -0.76}, "charges_of_unlike_sites_e": {"Au1": -0.72, "Au2": -0.78}, "mean_basin_volumes_Å3": {"Ti": 9.8, "Pd": 16.6, "Au": 19.7}}, "ground_state": {"method": "r²SCAN", "program": "our DFT code", "energy_above_hull_meV_per_atom": 17, "magnetic_order": "none"}, "run_times": {"this_property": ["Our DFT code, r²SCAN single point with Bader charges (7 atoms, 864 k-points): 14 s on 16 vCPUs (AMD EPYC)."]}}